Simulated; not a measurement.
{"formula": "ZnS", "space_group": "P6_3mc", "property": "core-level shift in X-ray photoemission", "of": {"line": "S 2p", "reference": "2H-TaS₂, in space group 194"}, "method": {"name": "r²SCAN without spin–orbit coupling, with a core electron taken out of one atom in a supercell of 72 atoms, and the valence electrons relaxed (ΔSCF). Our own script subtracts the reference crystal's result", "program": "VASP 6.6.1, with our DFT code and pydefect 0.10.1 for a charged supercell's images", "known_error": "In our tests on 31 lines of mostly covalent crystals with a gap and no oxygen or halogen, it missed the measured shifts by 0.3 eV on average, usually too high, and by about 0.9 in diamond, AlN and ZnS, while in ionic oxides most shifts were about 1 eV too high."}, "notes": ["The hole leaves the supercell charged. The screening part includes a correction of +0.34 eV for its periodic images, with the electrons' permittivity of 5.4 that our DFT code gives in r²SCAN.", "Counted from the valence band's top, as the known error's measurements of such crystals are too, a shift tells as much of that top as of the atom's charge. Counted from the Fermi level, as most spectra are, the line would lie higher by up to that top's real distance from the conduction band. The top is r²SCAN's, whose error differs between kinds of state, so a small shift between two crystals with unlike tops may be the functional's.", "The sites of S are numbered as the structure lists them, and a value without a site is the mean over its atoms.", "A positive shift is a higher binding energy than the reference's. The initial-state part is from the level's depth in the ground state, and the screening part is positive where the hole is screened less well than in the reference. Satellites, vibrations and surfaces are left out.", "The level's depth is from the crystal's own cell, and the screening part from two runs of the supercell with the same settings, with the hole and without. There the hole's atom is a species of its own, and the others may have softer PAW files.", "The reference was calculated at its measured structure.", "The remaining notes are on the crystal's structure and ground state.", "The gap in r²SCAN is typically 20 to 30% too narrow, by our tests."], "structure": {"cell": {"a": 3.809, "c": 12.466}, "sites": [["Zn", "2a", 0, 0, 0], ["Zn", "2b", "1/3", "2/3", 0.2499], ["S", "2a", 0, 0, 0.1871], ["S", "2b", "1/3", "2/3", 0.4375]], "relaxed_in": "r²SCAN", "starting_structure": "a measured one from the Crystallography Open Database"}, "values": {"binding_energy_from_the_valence_band_top_eV": 161.03, "binding_energy_shift_eV": 0.22, "initial_state_part_eV": -0.59, "screening_part_eV": 0.81, "binding_energy_from_the_valence_band_top_by_site_eV": {"S1": 161.04, "S2": 161.02}, "binding_energy_shift_by_site_eV": {"S1": 0.23, "S2": 0.21}, "initial_state_part_by_site_eV": {"S1": -0.58, "S2": -0.59}, "screening_part_by_site_eV": {"S1": 0.81, "S2": 0.81}, "counted_from": "the valence band's top", "reference_counted_from": "the Fermi level"}, "ground_state": {"method": "r²SCAN", "program": "our DFT code", "energy_above_hull_meV_per_atom": 0, "magnetic_order": "none"}, "run_times": {"this_property": ["Our DFT code, r²SCAN DFPT permittivity and Born charges with their ground state (8 atoms, 192 k-points, further k-points of its own for the field's response): 15 s on 16 vCPUs (AMD EPYC).", "pydefect, image-charge correction: 2 s on 4 vCPUs (AMD EPYC).", "Its runs, timed or not, include those on its reference."]}}